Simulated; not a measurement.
{"material": "amorphous SiO₂/largely crystalline HfO₂ with an oxide layer of 75% Ba and 25% V", "family": "dipole layers between amorphous silica and largely crystalline hafnia", "design": {"dopant": "V", "codopant": "Ba", "share": 75}, "added_cations_1e14_per_cm2": {"Ba": 5.44, "V": 1.81}, "method": "Learned potentials made this structure. NEP89 quenched the two films, and PET-MAD relaxed them, and then, with every mass set to 25 u, melted the middle of the stack at 5000 K, held it at 3200 K for 4.5 ps, cooled it to 1400 K in 9 ps and then to 100 K, and relaxed it. r²SCAN at 500 eV (PAW, Γ point, dipole correction) then relaxed it for up to 12 steps, towards 0.12 eV/Å. Atoms tagged 0 stayed where the potentials put them, and those tagged 2 moved as one body. The undoped stacks' and crystalline oxides' values were calculated beforehand in the DFT code, with the same PAW files. A threshold shift is the vacuum step of a blank, which is the same stack with a layer of HfO₂, less this stack's.", "check_against_measurements": "This method missed its check: for six elements, differences between mean shifts were 0.32 V off, where 0.25 was allowed and predicting no change gives 0.44. That supports a large change's direction, and not its size. The other quantities are unchecked. No measured shift was compared for Ba. No measured shift was compared for V.", "limits": "There is no silicon channel, gate metal or fixed charge, and the layer was put at the interface by hand. The potentials have no explicit long-range electrostatics. PET-MAD's energies favour large dipoles more than r²SCAN's do, so it probably exaggerates differences between layers. The slab's free faces can set its gap. The melt's height is fixed by an assumed volume for each oxide, which the added thickness mostly repeats.", "note": "This is one small glass. Its step scatters from glass to glass by 0.6 to 1.2 V, depending on the layer, so only the mean of many is a prediction. A state's shares are as the DFT code divides it among the atoms, and another division would give other shares.", "zero_of_the_shifts": "The blank only adds HfO₂ to HfO₂, which should shift nothing, yet its vacuum step lies 0.26 ± 0.05 V from that of the stack with no layer, for an unknown cause. So the zero of these shifts is unsure by about that much, and those from the blank were mostly more negative than the measured ones.", "threshold_shift_of_all_cells_V": {"mean": -1.229, "standard_error": 0.091, "cells": 128, "mean_from_the_stack_with_no_layer": -0.965}, "r2SCAN": {"vacuum_step_hafnia_less_silica_eV": 0.13, "slab_gap_eV": 2.001, "highest_filled_state_shares": {"Si": 0.0, "O": 0.95, "Hf": 0.04, "V": 0.0, "Ba": 0.0}, "lowest_empty_state_shares": {"Si": 0.01, "O": 0.27, "Hf": 0.01, "V": 0.7, "Ba": 0.01}, "threshold_shift_V": -1.526, "largest_force_left_eV_per_angstrom": 0.094, "dopants": {"Ba": {"effective_coordination_number": 5.09, "oxygen_bond_angstrom": 2.666, "share_of_its_oxygens_on_Si": 0.39, "share_of_its_oxygens_on_Hf": 0.61}, "V": {"effective_coordination_number": 4.06, "oxygen_bond_angstrom": 1.736, "share_of_its_oxygens_on_Si": 0.22, "share_of_its_oxygens_on_Hf": 0.56}}, "Si_O_Si_bridges": 44, "oxygens_on_one_Si": 8, "O_O_bonds": 0}, "structure_from_the_learned_potentials": {"cell_angstrom": [10.5, 10.5, 30.0], "elements": "Si O O Si O O O O O O O O O O Si O O O O Si O Si O Si O O O Si O O Si O Si Si O O O O O Si O O Si Si Si Si Si O O O O O O Si Si O O O Si Si Si Si O O O O O O Si Si O O O O Hf O O Hf Hf O O Hf O O O O O Hf Hf O O Hf Hf O O Hf O O O O O Hf O O O Hf Hf Hf O O Hf O O O Hf O O O O O O O O Hf O Hf Hf Hf Hf O O O O O O O O Hf Hf Hf Hf O O O O O V Ba Ba Ba O O O O Ba O O O Ba O O V Ba", "tags": "1001111100110100100000001010110110011001000101000001100100111100111110012212212222211111122211212111212122211212122211221122112121112212122211111111111111111111111", "positions_angstrom": [[5.506, 5.081, 9.99], [6.033, 1.217, 6.439], [3.886, 8.082, 8.755], [3.055, 3.337, 11.173], [9.393, 4.648, 11.728], [10.378, 6.33, 17.323], [9.276, 0.47, 10.506], [6.823, 4.262, 10.509], [4.447, 2.524, 8.166], [1.002, 2.716, 5.402], [1.033, 9.855, 14.77], [7.062, 0.128, 12.125], [8.086, 0.843, 8.125], [1.697, 7.97, 10.041], [3.244, 1.565, 8.695], [6.092, 9.52, 7.971], [1.511, 3.935, 11.336], [9.304, 9.105, 8.174], [6.905, 5.936, 6.168], [1.547, 9.244, 6.006], [5.449, 5.414, 8.418], [9.769, 4.477, 8.635], [0.288, 3.91, 7.534], [2.596, 6.413, 6.129], [6.133, 8.244, 12.421], [10.462, 9.365, 5.727], [7.631, 9.125, 10.115], [6.982, 0.121, 7.141], [3.429, 2.785, 12.604], [4.133, 4.33, 10.476], [2.14, 1.703, 6.017], [5.289, 5.906, 13.41], [5.15, 6.918, 12.225], [4.805, 9.402, 8.942], [7.857, 9.764, 6.073], [9.028, 3.344, 9.503], [3.554, 7.216, 11.915], [8.753, 5.523, 7.944], [1.642, 5.239, 5.531], [2.161, 8.712, 14.3], [5.622, 3.816, 6.266], [9.032, 7.354, 6.11], [8.516, 5.862, 6.38], [6.522, 9.348, 11.305], [4.952, 2.414, 6.615], [8.504, 0.876, 11.96], [9.152, 8.893, 6.538], [4.192, 6.049, 6.109], [2.104, 0.169, 5.465], [2.278, 7.878, 5.424], [9.487, 4.816, 5.52], [2.806, 2.023, 10.181], [1.796, 8.823, 12.658], [5.515, 5.344, 6.782], [2.284, 7.912, 8.506], [5.151, 9.64, 10.495], [2.138, 6.531, 7.684], [2.01, 1.713, 7.653], [8.604, 10.147, 9.241], [2.036, 7.585, 11.593], [0.387, 5.107, 11.193], [8.289, 3.715, 10.906], [3.814, 0.082, 8.533], [1.738, 9.137, 7.609], [0.17, 5.403, 9.632], [9.443, 0.646, 13.194], [5.652, 6.485, 10.731], [3.596, 9.469, 14.613], [4.095, 10.335, 15.958], [0.465, 4.179, 5.944], [3.65, 2.209, 5.667], [1.819, 7.33, 14.971], [7.3, 10.078, 24.532], [2.052, 3.067, 24.549], [7.495, 8.469, 20.41], [2.053, 10.072, 24.537], [4.496, 6.564, 24.598], [2.334, 8.372, 20.396], [5.925, 3.067, 23.057], [9.74, 3.071, 24.595], [7.3, 3.074, 24.525], [0.68, 10.072, 23.065], [9.742, 6.574, 24.589], [0.827, 1.877, 15.654], [0.916, 8.477, 18.978], [8.651, 6.807, 20.685], [0.81, 2.898, 20.946], [4.717, 2.708, 17.498], [7.979, 4.908, 20.593], [2.052, 6.574, 24.547], [4.496, 3.062, 24.593], [0.682, 3.074, 23.074], [1.693, 4.754, 20.394], [6.229, 1.17, 18.692], [10.065, 4.822, 22.78], [4.849, 10.03, 19.162], [2.089, 8.32, 22.585], [3.42, 10.186, 20.672], [6.095, 10.155, 20.906], [3.709, 1.414, 18.743], [7.337, 8.322, 22.58], [10.107, 6.912, 19.157], [10.063, 8.323, 22.774], [3.276, 6.064, 20.166], [2.092, 4.824, 22.592], [8.595, 8.322, 24.162], [3.344, 1.315, 24.17], [7.415, 1.364, 20.349], [4.992, 4.364, 18.558], [7.338, 4.83, 22.576], [2.394, 1.444, 20.371], [4.495, 10.064, 24.596], [3.284, 3.331, 20.706], [9.742, 10.072, 24.588], [8.592, 1.322, 24.159], [7.335, 1.323, 22.574], [0.913, 10.089, 20.927], [6.122, 6.216, 20.901], [10.064, 1.325, 22.775], [4.809, 1.315, 22.774], [6.218, 8.489, 18.959], [8.663, 2.987, 20.522], [4.814, 4.818, 22.782], [3.344, 8.314, 24.171], [6.182, 3.225, 20.935], [4.755, 4.704, 20.443], [8.592, 4.822, 24.162], [10.138, 10.128, 19.292], [5.926, 10.068, 23.063], [9.992, 4.897, 19.783], [2.632, 10.49, 16.75], [0.945, 6.416, 11.975], [2.088, 1.327, 22.586], [4.812, 8.316, 22.78], [8.869, 8.504, 18.766], [7.302, 6.573, 24.541], [10.129, 10.17, 17.0], [0.683, 6.573, 23.07], [5.931, 6.568, 23.068], [3.347, 4.815, 24.176], [10.184, 2.904, 19.073], [0.951, 1.231, 18.87], [1.488, 3.934, 18.582], [0.937, 6.696, 20.875], [8.879, 1.251, 18.775], [5.103, 9.53, 16.901], [1.012, 0.365, 16.256], [1.411, 4.578, 16.128], [7.557, 0.654, 16.619], [9.679, 7.731, 15.597], [7.873, 5.556, 15.861], [9.388, 3.525, 17.195], [4.784, 1.277, 15.733], [7.541, 5.128, 18.569], [1.316, 1.094, 12.712], [8.039, 2.444, 11.843], [3.794, 3.817, 16.207], [8.629, 10.164, 20.694], [5.359, 3.557, 14.088], [3.593, 8.441, 18.887], [6.675, 3.186, 16.628], [7.894, 4.396, 17.045], [4.931, 6.86, 17.453]]}, "structure_after_r2SCAN": {"cell_angstrom": [10.5, 10.5, 30.0], "elements": "Si O O Si O O O O O O O O O O Si O O O O Si O Si O Si O O O Si O O Si O Si Si O O O O O Si O O Si Si Si Si Si O O O O O O Si Si O O O Si Si Si Si O O O O O O Si Si O O O O Hf O O Hf Hf O O Hf O O O O O Hf Hf O O Hf Hf O O Hf O O O O O Hf O O O Hf Hf Hf O O Hf O O O Hf O O O O O O O O Hf O Hf Hf Hf Hf O O O O O O O O Hf Hf Hf Hf O O O O O V Ba Ba Ba O O O O Ba O O O Ba O O V Ba", "tags": "1001111100110100100000001010110110011001000101000001100100111100111110012212212222211111122211212111212122211212122211221122112121112212122211111111111111111111111", "positions_angstrom": [[5.533, 5.042, 9.988], [6.033, 1.217, 6.439], [3.886, 8.082, 8.755], [3.047, 3.349, 11.162], [9.385, 4.689, 11.693], [10.801, 6.194, 16.844], [9.309, 0.452, 10.491], [6.808, 4.14, 10.511], [4.447, 2.524, 8.166], [1.002, 2.716, 5.402], [1.481, 9.811, 14.684], [7.084, 0.161, 12.079], [8.086, 0.843, 8.125], [1.677, 7.926, 10.005], [3.244, 1.565, 8.695], [6.092, 9.52, 7.971], [1.507, 3.952, 11.312], [9.304, 9.105, 8.174], [6.905, 5.936, 6.168], [1.547, 9.244, 6.006], [5.449, 5.414, 8.418], [9.769, 4.477, 8.635], [0.288, 3.91, 7.534], [2.596, 6.413, 6.129], [6.15, 8.247, 12.367], [10.462, 9.365, 5.727], [7.635, 9.133, 10.1], [6.982, 0.121, 7.141], [3.435, 2.811, 12.587], [4.14, 4.33, 10.456], [2.14, 1.703, 6.017], [5.331, 5.951, 13.445], [5.201, 6.897, 12.208], [4.805, 9.402, 8.942], [7.857, 9.764, 6.073], [9.041, 3.332, 9.49], [3.619, 7.101, 11.751], [8.753, 5.523, 7.944], [1.642, 5.239, 5.531], [2.55, 8.726, 14.112], [5.622, 3.816, 6.266], [9.032, 7.354, 6.11], [8.516, 5.862, 6.38], [6.527, 9.369, 11.288], [4.952, 2.414, 6.615], [8.563, 0.843, 11.956], [9.152, 8.893, 6.538], [4.192, 6.049, 6.109], [2.104, 0.169, 5.465], [2.278, 7.878, 5.424], [9.487, 4.816, 5.52], [2.807, 2.03, 10.171], [1.975, 8.843, 12.505], [5.515, 5.344, 6.782], [2.284, 7.912, 8.506], [5.16, 9.682, 10.481], [2.138, 6.531, 7.684], [2.01, 1.713, 7.653], [8.612, 10.149, 9.238], [2.103, 7.55, 11.539], [0.391, 5.129, 11.175], [8.318, 3.697, 10.9], [3.814, 0.082, 8.533], [1.738, 9.137, 7.609], [0.172, 5.412, 9.611], [9.459, 0.557, 13.213], [5.787, 6.415, 10.75], [4.026, 9.463, 14.161], [4.621, 10.301, 15.473], [0.465, 4.179, 5.944], [3.65, 2.209, 5.667], [2.327, 7.28, 14.689], [7.73, 9.962, 23.994], [2.482, 2.951, 24.011], [7.894, 8.308, 19.884], [2.483, 9.956, 23.999], [4.926, 6.448, 24.06], [2.771, 8.244, 19.844], [6.355, 2.951, 22.52], [10.17, 2.955, 24.057], [7.73, 2.958, 23.987], [1.11, 9.956, 22.527], [10.172, 6.458, 24.051], [1.247, 1.82, 15.387], [1.334, 8.349, 18.456], [9.084, 6.672, 20.197], [1.235, 2.715, 20.36], [5.204, 2.602, 17.048], [8.381, 4.793, 20.057], [2.482, 6.458, 24.01], [4.926, 2.946, 24.055], [1.112, 2.957, 22.536], [2.124, 4.624, 19.857], [6.694, 1.064, 18.144], [10.495, 4.706, 22.242], [5.303, 9.894, 18.622], [2.519, 8.204, 22.048], [3.856, 10.044, 20.135], [6.516, 10.032, 20.364], [4.193, 1.347, 18.311], [7.767, 8.205, 22.042], [10.531, 6.776, 18.666], [10.493, 8.207, 22.236], [3.689, 5.942, 19.604], [2.522, 4.708, 22.054], [9.025, 8.206, 23.624], [3.774, 1.198, 23.633], [7.846, 1.248, 19.823], [5.482, 4.271, 18.063], [7.768, 4.714, 22.038], [2.853, 1.308, 19.861], [4.925, 9.948, 24.058], [3.704, 3.226, 20.2], [10.172, 9.956, 24.05], [9.022, 1.206, 23.622], [7.765, 1.207, 22.036], [1.351, 10.035, 20.363], [6.542, 6.118, 20.376], [10.494, 1.209, 22.238], [5.239, 1.199, 22.236], [6.613, 8.315, 18.444], [9.074, 2.889, 19.985], [5.244, 4.702, 22.245], [3.774, 8.198, 23.633], [6.603, 3.114, 20.397], [5.173, 4.604, 19.931], [9.022, 4.706, 23.625], [10.51, 9.971, 18.793], [6.356, 9.952, 22.525], [10.421, 4.763, 19.276], [3.227, 10.566, 16.326], [0.972, 6.423, 11.961], [2.518, 1.211, 22.048], [5.242, 8.2, 22.242], [9.28, 8.348, 18.255], [7.732, 6.457, 24.004], [10.522, 10.087, 16.603], [1.113, 6.457, 22.533], [6.361, 6.452, 22.53], [3.777, 4.699, 23.638], [10.601, 2.82, 18.54], [1.454, 1.041, 18.144], [1.911, 3.806, 18.044], [1.374, 6.569, 20.347], [9.351, 1.149, 18.31], [5.61, 9.445, 16.385], [1.512, 0.451, 16.259], [1.872, 4.555, 15.604], [8.116, 0.704, 16.008], [10.102, 7.773, 15.253], [8.38, 5.491, 15.276], [9.802, 3.419, 16.668], [5.368, 1.211, 15.23], [8.013, 5.118, 18.009], [1.434, 1.026, 12.773], [8.163, 2.432, 11.864], [4.212, 3.666, 15.77], [9.027, 10.016, 20.179], [5.681, 3.462, 13.708], [4.009, 8.329, 18.326], [7.116, 3.183, 16.108], [8.36, 4.37, 16.494], [5.307, 6.738, 16.857]]}, "run_times": ["melt and quench of 2 cells with the learned potential PET-MAD, 64 runs (163 atoms): 2,195 to 5,053 s each on 4 vCPUs (AMD EPYC, Intel Xeon).", "r²SCAN relaxation, 128 runs (163 atoms): 127 to 901 s each on 16 vCPUs (AMD EPYC, Intel Xeon).", "HSE06 single point, 4 runs (163 atoms): 440 to 866 s each on 16 vCPUs (AMD EPYC, Intel Xeon)."]}